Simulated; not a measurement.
{"formula": "NaClO3", "space_group": "P2_13", "property": "lattice thermal conductivity", "of": {"temperature_K": 600}, "method": {"name": "the phonons' Boltzmann equation with three-phonon, four-phonon and isotope scattering, and wave-like tunnelling between branches, on forces from r²SCAN", "program": "The DFT code, phono3py 4.13 and FourPhonon 1.3, with our own scripts for the force constants", "known_error": "In our tests near 300 K, some in PBEsol, crystals that were too anharmonic for this method or had imaginary modes came out at 0.3 to 4 times the measured value."}, "notes": ["Wavevectors q are in the reciprocal axes of the conventional cell.", "The remaining notes are on the crystal's structure and ground state.", "The gap in r²SCAN is typically 20 to 30% too narrow, by our tests."], "caution": "Some of these results are doubtful; see the notes after them.", "structure": {"cell": {"a": 6.538}, "sites": [["Na", "4a", 0.0693, 0.0693, 0.0693], ["Cl", "4a", 0.4152, 0.4152, 0.4152], ["O", "12b", 0.0008, 0.1994, 0.4064]], "relaxed_in": "r²SCAN", "starting_structure": "a measured one from the Crystallography Open Database"}, "values": {"conductivity_W_per_m_K": null}, "ground_state": {"method": "r²SCAN", "program": "dft", "energy_above_hull_meV_per_atom": 121, "magnetic_order": "none"}, "notes_on_the_results": {"notes": ["The conductivity isn't settled, since the calculation gives its phonons a mean width of 25.1% of their frequencies, counting none as over 100%, which is too wide for the method, whose limit is 8%. That width may be the method's error, since the crystal has stiff bonds, with phonons up to 1032 cm⁻¹, and where such bonds swing, as in a molecular ion, this method can overstate four-phonon scattering. Without four-phonon scattering, whose calculated rates are unsure once they are so high, the mean width would be 4.6%. The fitted force constants give no imaginary phonon.", "The solution itself came to 0.84 W/(m K), as a mean over directions. That and the figures below may be far off, and count as no values. In our tests, crystals that were too anharmonic mostly came out at 0.4 to 0.9 times their measured conductivities, but CuI at 4 times. The force constants were fitted to the forces in 70 randomly displaced supercells, with Born charges found by perturbation theory with r²SCAN.", "The heat capacity is 2.66 MJ/(m³ K). In displacements as large as classical thermal motion's, the cubic forces are 22% of the harmonic ones. The strongest bonds set that figure, which says little of a loosely held atom. Over all the modes, most of which carry little heat, the phonons' widths are on average 25.1% of their frequencies, and would be 4.6% without four-phonon scattering. Four-phonon collisions make 37% of the scattering of those that carry the heat.", "Half of the heat is carried by phonons below 43 cm⁻¹, and nine tenths below 73, in a spectrum that reaches 1032 and whose widest gap runs from 621 to 938. Half is carried by free paths of over 4.5 nm, in modes that hold 0.53% of the heat capacity. Half is carried by phonons that are faster than 2.2 km/s, and half by those that live longer than 1.8 ps. These medians follow whichever modes still carry the heat, so more scattering can raise them.", "By frequency, in steps of 20 cm⁻¹ from zero, the shares of the heat are 12, 29, 37, 15, 2 and 2%, with 4% above 120. By branch, counted from the lowest at each wavevector, the first 6 carry 37, 26, 25, 4, 1 and 1%, and the other 54 together 6%.", "These are the 8 modes with the largest shares of the heat on this mesh of 343 wavevectors, each with its number of equivalent wavevectors, its frequency, speed and lifetime, and their joint share: branch 3 at q = (1/7, 1/7, 0), ×12, 44 cm⁻¹, 4.1 km/s, 1.9 ps, 8.6%; branch 3 at q = (1/7, 0, 0), ×6, 34 cm⁻¹, 4.6 km/s, 2.4 ps, 8.0%; branch 1 at q = (1/7, 0, 0), ×6, 16 cm⁻¹, 2.2 km/s, 8.7 ps, 6.8%; branch 1 at q = (1/7, 1/7, 0), ×12, 24 cm⁻¹, 2.3 km/s, 4.5 ps, 6.5%; branch 2 at q = (1/7, 0, 0), ×6, 16 cm⁻¹, 2.2 km/s, 7.1 ps, 5.2%; branch 3 at q = (1/7, 1/7, 1/7), ×8, 54 cm⁻¹, 4.0 km/s, 1.8 ps, 4.7%; branch 2 at q = (1/7, 1/7, 0), ×12, 30 cm⁻¹, 2.8 km/s, 1.8 ps, 3.8%; branch 1 at q = (2/7, 1/7, 1/7), ×24, 42 cm⁻¹, 2.3 km/s, 1.3 ps, 2.8%. The modes nearest Γ also stand for the longer waves that the mesh misses, so their shares, and those of the lowest frequencies, depend on the mesh. The four-phonon rates are sampled at random, so the lifetime and share of a mode that is scattered mostly that way can be far off.", "It would be 40% higher without four-phonon scattering, the same with one isotope of each element, and the same by relaxation times, which treat every collision as resisting the flow. Tunnelling between modes gives 64% of it, or 0.54 W/(m K), which is left out of the shares of the heat above. Our own correction for the longest sound waves, which phono3py's mesh samples poorly, gives 6% of the conductivity. In grains of 100 nm, whose walls scatter every phonon, it is 0.82 W/(m K), or 98% as much. That includes 0.54 W/(m K) of tunnelling, which was calculated again with the walls' scattering added to the modes' widths. Of the heat in those grains, tunnelling aside, half is carried below 43 cm⁻¹ and nine tenths below 74, and the lowest three branches carry 88%. Tunnelling isn't calculated again for the mean values without four-phonon scattering and with one isotope of each element, but is held at 0.54 W/(m K).", "By the fitted force constants, the lowest optical mode at Γ is 71 cm⁻¹, with 49% of its kinetic energy on O, 29% on Cl and 22% on Na; and the lowest mode of the waves that double the cell, at X, is 52 cm⁻¹, moving the atoms mostly across the wavevector, with 48% of its kinetic energy on O, 31% on Cl and 22% on Na. A mode can be low because its atoms are heavy, so these shares needn't show which atom is held most loosely.", "At 600 K its phonons are strongly damped. Heat then also shifts their frequencies, which is left out, and can change the value by a third or more. The widths and the four-phonon share may be too high, and the conductivity too low, since the crystal has stiff bonds, with phonons up to 1032 cm⁻¹, and where such bonds swing, as in a molecular ion, this method can overstate four-phonon scattering.", "A separate calculation of its harmonic spectrum, by frozen waves, found no imaginary mode at its own wavevectors."]}, "run_times": {"this_property": ["Drawing of randomly displaced supercells: 2 s on 4 vCPUs (AMD EPYC).", "r²SCAN single point, 68 runs: from 5 s (60 atoms, 2×2×2 k-mesh) to 20 s (100 atoms, 2×2×2 k-mesh) on 16 vCPUs, summing to 12 min.", "r²SCAN single point, 6 runs (60 atoms, 4 k-points): 10 to 20 s each on 4 vCPUs (AMD EPYC), summing to 1.7 min.", "r²SCAN DFPT permittivity and Born charges with their ground state (20 atoms, 32 k-points, further k-points of its own for the field's response): 7 s on 16 vCPUs (AMD EPYC).", "phono3py and FourPhonon, phonon Boltzmann transport with three-phonon scattering and randomly sampled four-phonon processes, after a fit of force constants to given forces (20 atoms, 343 three-phonon q-points): 2.8 min on 16 vCPUs (Intel Xeon).", "Together these used 4.0 vCPU-hours."]}}